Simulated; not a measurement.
{"formula": "YZrAu6", "space_group": "Pmm2", "property": "Mössbauer parameters", "of": {"nucleus": "197Au"}, "method": {"name": "r²SCAN", "program": "dft", "known_error": "Those of linear gold(I) were 11 to 38% too small, and those of square-planar gold(III) up to 1.9 mm/s off, most of all where the measured one is near zero."}, "notes": ["Spin–orbit coupling is left out, which can move the gradients at and beside Au. In our tests it moved some heavy elements' by next to nothing, and Bi's in Bi₂Se₃ by over half.", "The line was fitted to shifts from −1.47 to +2.45 mm/s, so one outside that range may be further off."], "structure": {"cell": {"a": 4.911, "b": 6.189, "c": 5.004}, "sites": [["Y", "1a", 0, 0, 0], ["Zr", "1d", 0.5, 0.5, 0.3154], ["Au", "1b", 0, 0.5, 0.003], ["Au", "1c", 0.5, 0, 0.3339], ["Au", "2g", 0, 0.2656, 0.4969], ["Au", "2h", 0.5, 0.2556, 0.8221]], "relaxed_in": "r²SCAN", "starting_structure": "a calculated one from the Open Quantum Materials Database"}, "values": {"sites": {"Au1": {"isomer_shift_mm_per_s": null, "quadrupole_splitting_mm_per_s": -1.12, "Vzz_1e21_V_per_m2": -10.1, "asymmetry": 0.52, "Vzz_axis": "along c"}, "Au2": {"isomer_shift_mm_per_s": null, "quadrupole_splitting_mm_per_s": 1.27, "Vzz_1e21_V_per_m2": 11.6, "asymmetry": 0.44, "Vzz_axis": "along a"}, "Au3": {"isomer_shift_mm_per_s": null, "quadrupole_splitting_mm_per_s": 0.69, "Vzz_1e21_V_per_m2": 5.97, "asymmetry": 0.74, "Vzz_axis": "at 82° to its shortest bond (to Au)"}, "Au4": {"isomer_shift_mm_per_s": null, "quadrupole_splitting_mm_per_s": 0.75, "Vzz_1e21_V_per_m2": 6.54, "asymmetry": 0.73, "Vzz_axis": "towards a neighbouring Au"}}}, "ground_state": {"method": "r²SCAN", "program": "dft", "energy_above_hull_meV_per_atom": 0, "magnetic_order": "none"}, "notes_on_the_results": {"notes": ["The parameters are for atoms at rest. Velocities are for the γ ray of 77.3 keV. The splitting has the sign of eQVzz, for the ground level's tabulated quadrupole moment Q of +547 mb (Stone, IAEA, INDC(NDS)-0833, 2021). A site's number counts its element's sites in the structure's order.", "At Au1 the isomer shift comes out as +3.06 mm/s.", "At Au2 the isomer shift comes out as +2.58 mm/s.", "At Au3 the isomer shift comes out as +3.47 mm/s.", "At Au4 the isomer shift comes out as +3.54 mm/s.", "By Löwdin's projections in the DFT code, Au1's d orbitals hold 9.65 electrons, and dxy + dx²−y² − (dxz + dyz)/2 − dz² is −0.01, with z along the axis of Vzz; Au2's d orbitals hold 9.66 electrons, and dxy + dx²−y² − (dxz + dyz)/2 − dz² is −0.01, with z along the axis of Vzz; Au4's d orbitals hold 9.64 electrons, and dxy + dx²−y² − (dxz + dyz)/2 − dz² is −0.02, with z along the axis of Vzz. These counts move charge from anions to cations, so they compare only between sites with like neighbours, and to about 0.03 electron. A positive imbalance makes Vzz more positive, but uneven p orbitals, which aren't counted, often outweigh it.", "The isomer shift is against a source in Pt, from the density at the nucleus by a straight line that is fitted to the measured shifts of 12 sites. It misses those by nearly a fifth of their range, so the shift isn't given as a value."]}, "run_times": {"this_property": ["r²SCAN single point with electric field gradients (8 atoms, 2,592 k-points): 2.3 min on 4 vCPUs (Intel Xeon).", "r²SCAN single point with electric field gradients on a coarser k-mesh as a check (8 atoms, 1,260 k-points): 2.3 min on 4 vCPUs (Intel Xeon).", "r²SCAN single point (8 atoms, 588 k-points): 57 s on 4 vCPUs (AMD EPYC).", "Together these used 22 vCPU-minutes."]}}